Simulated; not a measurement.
{"formula": "PbSe", "space_group": "Fm-3m", "property": "a dopant's or impurity's charge states, levels and formation energy", "of": {"defect": "interstitial Pt"}, "series": ["Guests between the atoms in PbSe (Fm-3m)", "Pt between the atoms in different crystals"], "results": {"r²SCAN+rVV10": {"method": {"name": "r²SCAN+rVV10 supercell at one k-point, searched from several starting structures in PBEsol, corrected for its size, and set against HSE06's band edges, with the energies of the states that are stable or nearly so from a larger supercell of 128 atoms at four k-points", "program": "VASP 6.6.1 for the supercells and the alignment of the band edges, and our DFT code for the host's permittivities, gap in HSE06 and competing phases, with our own scripts for the search, the relaxations and the size correction", "known_error": "As it's run here, against 10 measured levels of interstitials (all in Si or Ge), this method was 0.08 eV off on average, or 7% of the gap (18% at worst), where guessing mid-gap is 27% off. Any that it didn't find in the gap (2) count as at its edge. That passed our mark. As it's run here, against 33 measured levels of 4d and 5d metals on a site (21 in Si or Ge), this method was 0.18 eV off on average, or 14% of the gap (35% at worst), and mostly too high, where guessing mid-gap is 26% off. Any that it didn't find in the gap (5) count as at its edge. That passed our mark. For impurities of all sorts it missed our pass mark in Ge, since it lacked over a fifth of the levels and it often mistook the change from one guest to another: 29 levels were 24% of the gap off on average, and mostly too high. The tests of the method as it's run here weren't blind: the calculation, and our rules for which values count, were refined after results on those cases had been seen, though nothing was fitted to them. Formation energies were checked only for 8 interstitial 3d metals in Si, and were 0.43 eV (16%) from measured ones on average, and mostly too low.", "formation_energies": "They are VASP's, all lowered by 0.02 eV, which is our DFT code's difference from it on single points at a charge of 0, each with its own elements. That is because VASP's PAW files here are lighter."}, "values": {"host_band_gap_in_HSE06_eV": 0.72, "stable_charges": [0], "transition_levels": [], "formation_energy_with_fermi_level_at_valence_band_top_eV": {"+2": 1.61, "+1": 1.41, "0": 1.25, "-1": 2.59}, "formation_energy_with_fermi_level_in_mid_gap_eV": 1.25, "growth_for_these_energies": {"favours_the_defect": "most", "chemical_potentials_from_elements_at_0_K_eV": {"Pt": -0.03}, "in_equilibrium_with": ["solid PbPtSe (structure by analogy)"]}}, "bader_charges": {"method": "Bader's partition of r²SCAN+rVV10's density in our DFT code, on VASP's structures and spins, in units of e. They are usually much smaller than formal charges.", "by_the_cell's_charge": {"0": {"guest": -0.44, "nearest_neighbours": [{"element": "Pb", "count": 2, "mean_charge": 0.87, "in_the_perfect_crystal": 0.96}, {"element": "Se", "count": 2, "mean_charge": -0.74, "in_the_perfect_crystal": -0.96}]}}}, "second_code": {"method": "Our DFT code repeated the stable states in r²SCAN+rVV10 as single points on VASP's structures and spins, with its own PAW files and its own energies of the elements. It then searched each for a lower electronic state, with the spin free and the atoms held. The structures, the band edges, any change in a larger supercell and any hydrogen-like estimate are taken from the first calculation, so those aren't checked.", "formation_energy_from_the_elements_in_mid_gap": {"VASP_eV": 1.23, "dft_eV": 1.22, "difference_as_percent": -1.4}, "search_by_charge": {"0": "It found no state more than 0.05 eV lower."}}}, "HSE06": {"method": {"name": "HSE06 supercell at one k-point, with the atoms relaxed from where r²SCAN+rVV10 left them after a search in PBEsol, and corrected for its size, with r²SCAN+rVV10's changes of energy in a larger supercell of 128 atoms at four k-points", "program": "Our DFT code, after the semilocal runs in VASP 6.6.1, with our own scripts for the search, the relaxations and the size correction", "known_error": "As it's run here, against 9 measured levels of interstitials (all in Si or Ge), this method was 0.13 eV off on average, or 12% of the gap (28% at worst), where guessing mid-gap is 26% off. Any that it didn't find in the gap (2) count as at its edge. That missed our pass mark, since it lacked over a fifth of the levels. It gave no value for 1 more. As it's run here, against 33 measured levels of 4d and 5d metals on a site (21 in Si or Ge), this method was 0.12 eV off on average, or 10% of the gap (32% at worst), and mostly too high, where guessing mid-gap is 26% off. Any that it didn't find in the gap (6) count as at its edge. That passed our mark. For impurities of all sorts it missed our pass mark in Ge, since it lacked over a fifth of the levels and it often mistook the change from one guest to another: 30 levels were 24% of the gap off on average, and mostly too high. The tests of the method as it's run here weren't blind: the calculation, and our rules for which values count, were refined after results on those cases had been seen, though nothing was fitted to them."}, "values": {"host_band_gap_eV": 0.72, "stable_charges": [0], "transition_levels": []}}, "DD-RSH-CAM": {"method": {"name": "DD-RSH-CAM supercell at one k-point, with the atoms relaxed from where r²SCAN+rVV10 left them after a search in PBEsol, and corrected for its size, with r²SCAN+rVV10's changes of energy in a larger supercell of 128 atoms at four k-points", "program": "Our DFT code, after the semilocal runs in VASP 6.6.1, with our own scripts for the search, the relaxations and the size correction", "known_error": "As it's run here, against 9 measured levels of interstitials (all in Si or Ge), this method was 0.23 eV off on average, or 20% of the gap (54% at worst), and mostly too high, where guessing mid-gap is 26% off. Any that it didn't find in the gap (2) count as at its edge. That missed our pass mark, since it lacked over a fifth of the levels. It gave no value for 1 more. As it's run here, against 31 measured levels of 4d and 5d metals on a site (21 in Si or Ge), this method was 0.17 eV off on average, or 13% of the gap (32% at worst), and mostly too high, where guessing mid-gap is 25% off. Any that it didn't find in the gap (6) count as at its edge. That passed our mark. It gave no value for 2 more. For impurities of all sorts it missed our pass mark in Ge, since it lacked over a fifth of the levels and it often mistook the change from one guest to another: 30 levels were 23% of the gap off on average, and mostly too high. The tests of the method as it's run here weren't blind: the calculation, and our rules for which values count, were refined after results on those cases had been seen, though nothing was fitted to them."}, "values": {"host_band_gap_eV": 0.54, "stable_charges": [0], "transition_levels": []}}}, "agreement": "The functionals r²SCAN+rVV10, HSE06 and DD-RSH-CAM agree that this defect stays neutral, with no donor or acceptor level. These results aren't independent: the hybrids start from r²SCAN+rVV10's structures and spins, or from each other's, and try no other charge, and r²SCAN+rVV10 takes HSE06's band edges.", "formation_energy_from_the_elements_in_mid_gap": {"about": "The guest comes from its element at 0 K, and any atom that it replaces returns to its own, so no compound limits their chemical potentials. The Fermi level is in the middle of HSE06's gap, and each method has its own lowest charge there. The elements have r²SCAN's structures and magnetic orders in each method, but for weak moments and moves worth under 0.05 eV, and any change that r²SCAN found in a larger supercell is added in each. Unless it's noted otherwise, the r²SCAN and rev-vdW-DF2 values are VASP's, shifted by our DFT code's difference from it on single points in r²SCAN. The HSE06 value comes from the same code and supercells as its levels, with no dispersion forces. The rev-vdW-DF2 value comes from single points in VASP on r²SCAN's structures and spins, at each charge within 0.5 eV of the lowest in r²SCAN. HSE06's and rev-vdW-DF2's formation energies haven't been checked against measurements. HSE06's value rests on elemental Pt, and a hybrid is poorly suited to a metal with partly filled d bands.", "r²SCAN+rVV10": {"program": "VASP, shifted towards our DFT code", "charge": 0, "energy_eV": 1.22}, "HSE06": {"program": "our DFT code", "charge": 0, "energy_eV": 0.92, "by_charge_with_fermi_level_at_valence_band_top_eV": {"0": 0.92}}, "rev-vdW-DF2": {"program": "VASP, shifted towards our DFT code", "charge": 0, "energy_eV": 1.33}, "agreement": {"on_the_sign": "they agree", "spread_eV": 0.41, "spread_as_percent_of_the_mean_size": 35}}, "explaining_quantities": {"about": "These are for the first supercell, and the charges that came out stable, except those whose energy is only an estimate. Each functional relaxes from the last one's structure, and stops once it's predicted to gain under 8 meV more (16 in r²SCAN, after its first step), so distances may be a few hundredths of an Å off its own minimum, or still the last one's. One k-point can split bonds that should be equal, by as much as 6% for a soft centre in a narrow gap, and so a splitting of that size doesn't show a real distortion. A guest's move off its site may be false too. Orbitals are Kohn–Sham ones at the supercell's one k-point, which misses the band edges, and count from that functional's own valence-band top with no correction for the cell's charge, so they aren't transition levels. The nearest atoms needn't all be bonded.", "host_band_edges_on_r²SCAN+rVV10's_structure_with_the_mean_potentials_aligned": {"r²SCAN+rVV10": {"valence_band_top_eV": 0.0, "conduction_band_bottom_eV": 0.57}, "HSE06": {"valence_band_top_eV": -0.12, "conduction_band_bottom_eV": 0.6}}, "host_static_permittivity_in_r²SCAN_principal_values": [215.4, 215.4, 215.4], "r²SCAN+rVV10": {"moments_and_shares": "within VASP's atomic spheres", "by_charge": {"0": {"no_atom_moved_in_this_functional": true, "nearest_atoms_Å": {"Se": [2.41, 2.41], "Pb": [2.66, 2.66]}, "largest_move_of_a_host_atom_Å": 0.49, "the_cell's_moment_μB": 0, "highest_filled_orbital": {"eV": -0.35, "percent_on_the_guest": 2}, "lowest_empty_orbital": {"eV": 0.92, "percent_on_the_guest": 5}}}}, "HSE06": {"moments_and_shares": "Hirshfeld's and Voronoi's, in our DFT code", "by_charge": {"0": {"nearest_atoms_Å": {"Se": [2.4, 2.41], "Pb": [2.67, 2.67]}, "largest_move_of_a_host_atom_Å": 0.5, "the_cell's_moment_μB": 0, "highest_filled_orbital": {"eV": -0.4, "percent_on_the_guest": 2}, "lowest_empty_orbital": {"eV": 1.09, "percent_on_the_guest": 2}}}}, "DD-RSH-CAM": {"moments_and_shares": "Hirshfeld's and Voronoi's, in our DFT code", "by_charge": {"0": {"nearest_atoms_Å": {"Se": [2.4, 2.4], "Pb": [2.67, 2.67]}, "largest_move_of_a_host_atom_Å": 0.5, "the_cell's_moment_μB": 0, "highest_filled_orbital": {"eV": -0.43, "percent_on_the_guest": 1}, "lowest_empty_orbital": {"eV": 0.91, "percent_on_the_guest": 2}}}}}, "structure": {"host": {"relaxed_in": "r²SCAN+rVV10", "relaxed_by": "our DFT code", "cell": {"a": 6.141}, "sites": [["Pb", "4a", 0, 0, 0], ["Se", "4b", 0.5, 0.5, 0.5]], "starting_structure": "a measured one from the Crystallography Open Database"}, "defect_in_r²SCAN+rVV10": {"supercell_vectors_Å": [[9.211, 0.0, -9.211], [0.0, 9.211, -9.211], [9.211, 9.211, 0.0]], "the_16_nearest_atoms_from_the_guest_by_charge_Å": {"0": [["Se", -1.7, 0.09, 1.71], ["Se", 1.71, 0.03, -1.7], ["Pb", -1.88, 0.05, -1.89], ["Pb", 1.89, 0.1, 1.87], ["Pb", -1.43, -2.89, 1.45], ["Pb", 1.48, -2.96, -1.49], ["Pb", 1.46, 3.04, -1.49], ["Pb", -1.48, 3.09, 1.45], ["Se", -1.57, -3.06, -1.59], ["Se", 1.6, -3.06, 1.57], ["Se", -1.57, 3.15, -1.58], ["Se", 1.6, 3.16, 1.58], ["Pb", -4.69, 0.07, 1.54], ["Pb", -1.54, 0.05, 4.7], ["Se", 1.51, 0.05, 4.71], ["Se", -4.71, 0.05, -1.51]]}}}, "notes": {"on all the methods": ["Charges from +4 to −2 were calculated, in a supercell of 54 atoms whose images lie 13.0 Å apart. There, at one mean-value k-point, away from Γ, VASP relaxed 115 defect structures with PBEsol, and then, with r²SCAN+rVV10, the best at each charge that the defect held. A relaxation stops, often at its first step in the second functional, once it is predicted to gain under 4 meV more in the first or 8 meV in the second (16 after its first step), and that gain is counted. One that runs out of steps may have up to 50 meV left. The size correction (after Kumagai and Oba) uses a static permittivity of over 200. Of the structures in PBEsol, 88 began from random places, at charges of +2, +1, 0 and −1, and 27 of these came to no usable end. An earlier best structure at each such charge was also relaxed further in PBEsol, towards a tolerance of 0.2 meV. Where PBEsol left other forms near the best there, the lowest few were relaxed in r²SCAN+rVV10 too. Last, four in PBEsol began from the best structure of a nearby charge. That stage, with its finds carried to nearby charges, lowered the first supercell's own state by 0.58 eV at 0 and 0.13 eV at −1. Since the first supercell's size can decide between close structures, three more of them, at a charge of 0, were relaxed in r²SCAN+rVV10 in a larger one too. No clearly lower state came of that.", "Only its likeliest places and some random ones were calculated, so a lower one may have been missed.", "A guest that takes a host atom's site, and leaves that atom between the others, can count as this defect too, but the search often misses such forms. The values aren't compared with those of the two as separate defects, which may cost less.", "Only the nearest neighbours are listed, so longer bonds may be left out.", "Every value leaves out spin–orbit coupling, which in r²SCAN+rVV10 narrows the host's gap by 0.54 eV (95%). It is strong in the 5d shell of Pt, so any level or spin that involves that shell is less sure.", "The host was relaxed with its symmetry kept. On a coarser k-mesh that both codes took, VASP's gap with the supercell's PAW files differs from our DFT code's in HSE06 by +0.020 eV (+2.7%), and in DD-RSH-CAM by +0.061 eV (+11.4%). The conduction-band bottom is set by our DFT code's gap, so depths below it from VASP's cells would change by as much against VASP's own.", "DD-RSH-CAM's share of exact exchange comes from the electronic permittivity in r²SCAN, and wasn't made self-consistent. Fitted to the screening in the random-phase approximation on r²SCAN's bands, its inverse range is 1.19 Å⁻¹.", "Spin–orbit coupling closes the host's gap in r²SCAN, or nearly does, and may invert its bands, so that gap's change may understate how far the edges move.", "The search can still miss a lower structure. In 91 settled defects of a random sample, twelve further random starting structures at each charge that they held lowered the least energy at some Fermi level by over 0.1 eV in 11, in r²SCAN's first supercell. The median of those falls was 0.4 eV (17% of the gap), and the largest 1.9 eV. Counting unstable charges too, 27 of 424 states fell by over 0.1 eV. This record's search had one more round than was tested there, and how often that still misses a structure wasn't measured.", "At a charge of −1, the search's last stage replaced its earlier state, for a gain of under 0.5 eV. That earlier state could still be the lower in a larger supercell or a hybrid.", "To scale any error here, 0.1 eV is 14% of this crystal's gap in HSE06. The tests and other runs of ours that the methods' notes cite mostly used earlier builds of the programs."], "on r²SCAN+rVV10": ["Aligned by the mean electrostatic potential, HSE06's valence-band top lies 0.12 eV below r²SCAN+rVV10's, and its conduction-band bottom 0.03 eV above r²SCAN+rVV10's, whose gap is 0.57 eV with the supercell's settings. Unless it is said below, a deep level stays put while those edges move, so its depth changes by that edge's shift.", "With r²SCAN+rVV10, VASP also relaxed the states that are stable or nearly so in a larger supercell, of 128 atoms whose images lie 17.4 Å apart, and corrected them likewise. That changed their energies by +0.24 eV at +2, +0.08 eV at +1 and +0.17 eV at 0. In that cell they and the perfect crystal were last relaxed with four k-points in place of one, which by itself changed their energies by up to 0.04 eV, except that a state with a trapped or a widely spread carrier kept one, and takes that change from a state without it. The results include those changes, while the structures are the first cell's. Any other charge takes the change of the nearest one that was repeated. Counting from the valence-band top, the first cell alone gave no level in the gap. A still larger cell might move the formation energy by up to as much again, either way.", "The defect is neutral at every Fermi level, with no level in the gap. No positive state was found to be stable in the gap (though the crossing (+1/0) lies only 0.16 eV inside the valence band).", "At a charge of 0, it has 2 Se at 2.41 Å and 2 Pb at 2.66 Å.", "From its element at 0 K, whatever else that would form, it costs 0.03 eV less.", "Where Pt has a partly filled d or f shell, its levels are less sure, since r²SCAN misplaces such a shell. No sure result came of the search for a distortion that traps an electron at a charge of +2, so a lower state at a charge of +1 may have been missed.", "At a charge of +2, +1 and −1, where it isn't stable, the last carriers may be the band's own, which only so small a cell holds near the defect.", "The chemical potentials rest on energies at 0 K in r²SCAN+rVV10, by our DFT code, of the elements, the host and any competing phases, each relaxed within its symmetry and searched for lower magnetic states in small cells. Those phases were picked from lists of known and predicted crystals by earlier calculations and learned potentials' estimates, so one may have been missed. Unmeasured cells that seem to be only the host with a little of the guest weren't counted.", "The potentials depend on a compound of which our lists have no measured structure. If it isn't really so stable, the defect would usually cost less."], "on HSE06": ["Our DFT code then relaxed the perfect cell and four of the defect's structures in HSE06, on the same lattice but without dispersion forces. The perfect cell's atoms hardly moved. The valence-band top is the perfect cell's highest level, moved by HSE06's step from its k-point to the true top, and the gap of 0.7 eV is HSE06's by our DFT code.", "At each structure's end our DFT code searched for a lower electronic state, with the net spin free. The atoms were held in that search, so it can miss a state that is lower only once they have moved. For the states that count it found none more than 0.03 eV lower.", "With r²SCAN+rVV10, VASP also relaxed the states that are stable or nearly so in a larger supercell, of 128 atoms whose images lie 17.4 Å apart, and corrected them likewise. That changed their energies by +0.24 eV at +2, +0.08 eV at +1 and +0.17 eV at 0. In that cell they and the perfect crystal were last relaxed with four k-points in place of one, which by itself changed their energies by up to 0.04 eV, except that a state with a trapped or a widely spread carrier kept one, and takes that change from a state without it. HSE06 wasn't run in that cell, and its energies at those charges are given the same changes. Any other charge takes the change of the nearest one that was repeated.", "The defect is neutral at every Fermi level, with no level found in the gap. No positive state was found to be stable in the gap (though the crossing (+1/0) lies only 0.03 eV inside the valence band). No negative state was found to be stable in the gap.", "Counting from the valence-band top, the study from r²SCAN+rVV10's energies, in the same gap, has no level in the gap.", "At a charge of 0, it has 2 Se at 2.40 Å and 2 Pb at 2.67 Å.", "The defect's own relaxation in HSE06 gained 0.05 eV at +2, 0.02 eV at +1, 0.01 eV at 0 and 0.02 eV at −1.", "Where Pt has a partly filled d or f shell, its levels are less sure, since its starting structures and spins come from semilocal functionals, and a hybrid too can misplace such a shell. No sure result came of the search for a distortion that traps an electron at a charge of +2, so a lower state at a charge of +1 may have been missed."], "on DD-RSH-CAM": ["Our DFT code then relaxed the perfect cell and four of the defect's structures in DD-RSH-CAM, on the same lattice but without dispersion forces. The perfect cell's atoms hardly moved. The valence-band top is the perfect cell's highest level, moved by DD-RSH-CAM's step from its k-point to the true top, and the gap of 0.5 eV is DD-RSH-CAM's by our DFT code. DD-RSH-CAM's share of exact exchange falls from 100% at short range to 6% at long range, which is the inverse of the crystal's electronic permittivity, and is half way between at 0.4 Å.", "At each structure's end our DFT code searched for a lower electronic state, with the net spin free. The atoms were held in that search, so it can miss a state that is lower only once they have moved. For the states that count it found none more than 0.03 eV lower.", "With r²SCAN+rVV10, VASP also relaxed the states that are stable or nearly so in a larger supercell, of 128 atoms whose images lie 17.4 Å apart, and corrected them likewise. That changed their energies by +0.24 eV at +2, +0.08 eV at +1 and +0.17 eV at 0. In that cell they and the perfect crystal were last relaxed with four k-points in place of one, which by itself changed their energies by up to 0.04 eV, except that a state with a trapped or a widely spread carrier kept one, and takes that change from a state without it. DD-RSH-CAM wasn't run in that cell, and its energies at those charges are given the same changes. Any other charge takes the change of the nearest one that was repeated.", "The defect is neutral at every Fermi level, with no level found in the gap. No positive state was found to be stable in the gap (though the crossing (+1/0) lies only 0.09 eV inside the valence band). No negative state was found to be stable in the gap.", "Counting from the valence-band top, the study from r²SCAN+rVV10's energies, in HSE06's gap of 0.7 eV, has no level in the gap.", "At a charge of 0, it has 2 Se at 2.40 Å and 2 Pb at 2.67 Å.", "The defect's own relaxation in DD-RSH-CAM gained 0.03 eV at +2, 0.01 eV at +1, 0.01 eV at 0 and 0.01 eV at −1.", "Where Pt has a partly filled d or f shell, its levels are less sure, since its starting structures and spins come from semilocal functionals, and a hybrid too can misplace such a shell. No sure result came of the search for a distortion that traps an electron at a charge of +2, so a lower state at a charge of +1 may have been missed."]}, "run_times": ["HSE06 single point, with a search for lower states, in our DFT code (54 atoms): 607 s on 8 vCPUs (AMD EPYC).", "HSE06 relaxation, with a search for lower states, in our DFT code, 5 runs (54 to 55 atoms): 148 to 1,065 s each on 8 vCPUs (AMD EPYC, Intel Xeon).", "HSE06 band edges of the host in our DFT code (2 atoms): 20 s on 16 vCPUs (Intel Xeon).", "DD-RSH-CAM single point, with a search for lower states, in our DFT code (54 atoms): 365 s on 8 vCPUs (AMD EPYC).", "DD-RSH-CAM relaxation, with a search for lower states, in our DFT code, 5 runs (54 to 55 atoms): 186 to 3,244 s each on 8 vCPUs (AMD EPYC, Intel Xeon).", "DD-RSH-CAM band edges of the host in our DFT code (2 atoms): 16 s on 16 vCPUs (Intel Xeon).", "HSE06 single point of a reference in our DFT code (1 atoms): 9 s on 8 vCPUs (AMD EPYC).", "r²SCAN+rVV10 single point, with a search for lower states, in our DFT code, 2 runs (54 to 55 atoms): 116 to 162 s each on 8 vCPUs (Intel Xeon).", "r²SCAN+rVV10 single point of a reference in our DFT code (1 atoms): 4 s on 8 vCPUs (AMD EPYC)."]}